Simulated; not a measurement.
{"formula": "AgScSeS", "space_group": "R3m", "property": "piezoelectric response", "method": {"name": "r²SCAN, from the Berry phases and stresses of strained cells, the Born charges and the vibrations at Γ, at 0 K", "program": "dft", "known_error": "In our tests of r²SCAN on three crystals like wurtzite, d₃₃ was 2 to 20% from the measured one, and a soft crystal's coefficients, or those whose electrons' and atoms' parts largely cancel, can be much further off."}, "notes": ["The coefficients are the independent ones of one domain, in Voigt's notation, with x along a and y in the plane of a and b. e is for a held strain, and d for a free crystal. Both change sign in the inverted crystal.", "The remaining notes are on the crystal's structure and ground state.", "r²SCAN puts Cu's and Ag's filled d levels too high, so such a compound's gap is typically 0.6 to 1.1 eV too narrow, and can close."], "caution": "Some of these results are doubtful; see the notes after them.", "structure": {"cell": {"a": 3.856, "c": 20.85}, "sites": [["Ag", "3a", 0, 0, 0], ["Sc", "3a", 0, 0, 0.1557], ["Se", "3a", 0, 0, 0.4111], ["S", "3a", 0, 0, 0.8835]], "relaxed_in": "r²SCAN", "starting_structure": "a calculated one, made by putting other elements into a structure from the Materials Project or the Crystallography Open Database and relaxing it with the learned potential PET-OMat"}, "values": {"largest_longitudinal_e_C_per_m2": 0.4, "largest_longitudinal_d_pC_per_N": 15.7, "largest_shear_d_pC_per_N": 32.0, "size_of_hydrostatic_d_pC_per_N": 0.2, "largest_longitudinal_g_mV_m_per_N": 96.3, "largest_thickness_coupling_k2_percent": 1.1, "largest_shear_thickness_coupling_k2_percent": null, "largest_clamped_film_e31f_C_per_m2": 0.61, "largest_harvesting_figure_GPa": 2.1, "e_C_per_m2": {"e15": 0.25, "e22": -0.28, "e31": 0.1, "e33": -0.33}, "d_pC_per_N": {"d15": 29.0, "d22": -6.8, "d31": 2.2, "d33": -4.1}, "elastic_constants_GPa": {"C11": 102, "C12": 41.5, "C13": 52.3, "C33": 135, "C44": 10.9, "C14": -4.8}}, "ground_state": {"method": "r²SCAN", "program": "dft", "energy_above_hull_meV_per_atom": 16, "magnetic_order": "none"}, "notes_on_the_results": {"notes": ["The longitudinal e is largest in size along (x, y, z) = (0.00, −0.94, 0.35), at +0.40 C/m². Of that, −0.08 comes from the electrons with the atoms held, and +0.48 from the atoms' shifts, to which the vibration at 237 cm⁻¹ (60% S and 40% Sc, by kinetic energy) gives +0.86.", "A plate's most nearly longitudinal thickness vibration has a coupling k² of up to 1.1%, with the plate's normal along (x, y, z) = (0.00, −0.90, 0.43). Along it, the static permittivity with the cell held is 18.1, and the stiffness against stretching is 89 GPa. A shear thickness vibration's k² is too unsure to count as a result, since a small error in the forces would change it by more than a quarter.", "In a film that its substrate holds in the plane, the transverse coefficient e₃₁,f, which is the charge on its faces for a stretch in the plane, is up to 0.61 C/m² in size, with the film's normal along (x, y, z) = (0.63, 0.72, 0.29). With that normal, e₃₁,f is −0.61 C/m² for a stretch along (x, y, z) = (−0.06, −0.33, 0.94), against −0.35 for one across that. Of the −0.61, +0.40 comes from the electrons with the atoms held, and −1.01 from the atoms' shifts, to which the vibration at 237 cm⁻¹ (60% S and 40% Sc, by kinetic energy) gives −1.47. The harvesting figure e₃₁,f²/ε is up to 2.1 GPa, with the normal along (x, y, z) = (0.62, 0.72, 0.31), where the film's relative permittivity is 19.4.", "In size, the largest longitudinal d is 15.7 pC/N, along (x, y, z) = (0.00, −0.89, 0.46). The largest voltage coefficient g of a plate with electrodes on its faces, which is d over the free crystal's permittivity, both along its normal, is 96.3 mV m/N, along (x, y, z) = (0.00, −0.84, 0.55). The largest shear coefficient of any cut is 32.0 pC/N in size, with the field along a, and the shear in a plane that contains the field. The hydrostatic coefficient, which is the polarisation that an equal pressure on all sides gives, is 0.2 pC/N in size. For a field along the polar axis, in whichever sense gives the larger result, the least of the three principal strain coefficients is −2.2 pC/N.", "Those oversensitive figures came out as follows: the shear k² 5.1%."]}, "run_times": {"this_property": ["r²SCAN DFPT Γ-point phonons, permittivity and Born charges with their ground state (4 atoms, 196 k-points, further k-points of its own for the field's response): 27 s on 4 vCPUs (AMD EPYC 9R45).", "r²SCAN single point with Berry-phase polarisation, 5 runs (4 atoms, 7×7×7 k-mesh): 13 to 20 s each on 4 vCPUs, summing to 73 s.", "Together these used 6.7 vCPU-minutes."]}}